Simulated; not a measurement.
{"formula": "TlAgV2O6", "space_group": "C2/c", "property": "orbital make-up of the electronic states", "method": {"name": "r²SCAN, with Löwdin's projections of the states", "program": "our DFT code", "known_error": "In our tests on 61 crystals, our DFT code and VASP agreed within 0.05 eV on a centre and 1 point on a share nine times in ten, but another choice of orbitals often changes a share by 10 to 60% of itself, and typically moves a centre by 0.1 eV, or by 0.3 for an early metal's d and 0.7 for a metal's p."}, "notes": ["Our DFT code projects the states on free atoms' orbitals, made orthogonal by Löwdin's method, and our own script averages over energy, so counts and shares are approximate.", "A shell's centre is the mean energy of the middle 80% of its filled states, over all its element's atoms, and its marks are the means around their 10% and 90% points. Its count includes its share of the bonds, so a formally empty shell has one too.", "What a shell has below the lowest energy that is counted, as in the 2s bands of N, O and F, is left out, so its count can be short.", "Energies are from the valence-band top, and states are counted down to −12 eV, or −17 for Tl 6s. A shell may have gaps between its marks, so its centre is a mean and needn't be a level. Weight in a distant band can pull a mark far out, and the centre too.", "The shares of the highest filled and the lowest empty state are means over any states that are degenerate with them. Those within 0.3 eV can differ, since a flatter band nearby can outweigh that state.", "The rest of the states lies in shells that aren't named, such as most elements' outer s, or in no orbital, as between the atoms. Most metals' empty p shells aren't projected on, so their neighbours' counts and shares take in part of that weight.", "These states are calculated without spin–orbit coupling, which would split Tl 6p.", "The remaining notes are on the crystal's structure and ground state.", "r²SCAN puts Cu's and Ag's filled d levels too high, so such a compound's gap is typically 0.8 to 1.5 eV too narrow, and can close."], "values": {"filled_shells": {"Tl 6s": {"electrons_per_atom": 1.9, "centre_eV": -2.82, "lower_mark_eV": -5.4, "upper_mark_eV": -0.8}, "Tl 6p": {"electrons_per_atom": 0.5, "centre_eV": -3.64, "lower_mark_eV": -4.6, "upper_mark_eV": -1.6}, "Ag 4d": {"electrons_per_atom": 9.8, "centre_eV": -1.2, "lower_mark_eV": -3.4, "upper_mark_eV": -0.1}, "V 3d": {"electrons_per_atom": 2.9, "centre_eV": -3.96, "lower_mark_eV": -5.1, "upper_mark_eV": -1.4}, "O 2p": {"electrons_per_atom": 4.8, "centre_eV": -3.15, "lower_mark_eV": -4.9, "upper_mark_eV": -1.2}}, "shares_within_0.3_eV_of_the_valence_band_top_percent": {"Ag 4d": 62, "O 2p": 26, "V 3d": 8, "the rest": 3}, "shares_within_0.3_eV_of_the_conduction_band_bottom_percent": {"V 3d": 72, "O 2p": 21, "Tl 6p": 2, "Ag 4d": 1, "the rest": 5}, "shares_of_the_highest_filled_state_percent": {"Ag 4d": 57, "O 2p": 35, "V 3d": 6, "the rest": 2}, "shares_of_the_lowest_empty_state_percent": {"V 3d": 75, "O 2p": 19, "Tl 6p": 1, "the rest": 5}}, "structure": {"cell": {"a": 10.743, "b": 10.184, "c": 5.839, "beta": 103.48}, "sites": [["Tl", "4e", 0, 0.2142, 0.25], ["Ag", "4e", 0, 0.6063, 0.25], ["V", "8f", 0.2139, 0.0822, 0.7834], ["O", "8f", 0.127, 0.4234, 0.1501], ["O", "8f", 0.1553, 0.0115, 0.0198], ["O", "8f", 0.1628, 0.2339, 0.7308]], "relaxed_in": "r²SCAN", "starting_structure": "a measured one from the Crystallography Open Database"}, "ground_state": {"method": "r²SCAN", "program": "our DFT code", "energy_above_hull_meV_per_atom": 0, "magnetic_order": "none"}, "run_times": {"this_property": ["Our DFT code, r²SCAN single point with density of states (20 atoms, 80 k-points, 640-point k-mesh for the density of states): 50 s on 16 vCPUs (AMD EPYC)."]}}